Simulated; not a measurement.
{"formula": "SnTe3O8", "space_group": "Ia-3", "property": "band gap", "method": {"name": "HSE06, without phonons or spin–orbit coupling, but for the values that name the coupling", "program": "dft"}, "notes": ["The change that spin–orbit coupling makes to the gap is from HSE06 made self-consistent with it."], "structure": {"cell": {"a": 11.256}, "sites": [["Sn", "8a", 0, 0, 0], ["Te", "24d", 0.2024, 0, 0.25], ["O", "16c", 0.1662, 0.1662, 0.1662], ["O", "48e", 0.0674, 0.1391, 0.5966]], "relaxed_in": "r²SCAN", "starting_structure": "a measured one from the Crystallography Open Database"}, "values": {"band_gap_eV": 4.65, "gap_type": "direct", "valence_top_at": "H", "conduction_bottom_at": "H", "least_direct_gap_eV": 4.65, "band_gap_with_spin_orbit_eV": 4.61, "least_direct_gap_with_spin_orbit_eV": 4.61}, "ground_state": {"method": "r²SCAN", "program": "dft", "energy_above_hull_meV_per_atom": 0, "band_gap_eV": 3.84, "band_gap_with_spin_orbit_eV": 3.79, "magnetic_order": "none"}, "notes_on_the_results": {"on_the_method": {"known_error": "In our tests on crystals other than halides to which it gave 4 to 6 eV, HSE06 missed 14 measured band gaps by 0.4 eV on average, nearly always too narrow, and 28 edges of absorption by as much, either way."}}, "run_times": {"this_property": ["HSE06 single point with band energies (48 atoms, 2×2×2 k-mesh, bands at 1 k-point): 53 s on 16 vCPUs (AMD EPYC).", "HSE06 single point (48 atoms, 2×2×2 k-mesh): 28 s on 16 vCPUs (AMD EPYC).", "HSE06+SOC single point (48 atoms, 2×2×2 k-mesh): 91 s on 32 vCPUs (AMD EPYC).", "Together these used 70 vCPU-minutes."]}}